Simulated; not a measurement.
{"material": "Ir₂Si on AlN(0001)", "family": "contacts to nitride semiconductors", "design": {"semiconductor": "AlN", "face": "(0001)", "contact": "Ir2Si"}, "name": "Ir₂Si on AlN(0001)", "semiconductor": "AlN", "semiconductor_face": "(0001)", "contact": "Ir2Si", "contact_structure": "Co₂Si type", "contact_space_group": "Pnma", "spin": "none, so any magnetic order is left out", "terminating_element": null, "segregated_element": null, "method": "Periodic cells of alternating semiconductor and contact, each with two interfaces and its own orientation of the contact, which takes the strain. The learned potential PET-MAD chose each cell's endings and arrangement. Our DFT code then relaxed all but the semiconductor's middle in r²SCAN (PAW, 480 eV). A barrier joins r²SCAN's Fermi level to the bulk's HSE06 band edges through the electrostatic potential in that middle, with spin–orbit coupling in the valence edge. It is the named face's, and the interface energy is the mean of that face's and the opposite one's. The interface energy is against the bulk semiconductor and the strained contact, whose strain energy is the learned potential's, at the chemical potentials given, which are in the middle of any range that is left free, and against the pure element for any added atoms. That with no reservoir has each cell at the potentials that favour it least, of those that the two crystals allow. A relaxation has settled once its forces are under 0.12 eV/Å and the next step promises under 0.03 eV, or once they are under 0.35 eV/Å and two steps have gained under 0.03 eV.", "check_against_measurements": {"summary": "This method failed its comparison with measurements on such contacts. Against published electron barriers of 13 contacts on GaN and AlN, it was 1.16 eV off (root mean square), though studies of n-type and p-type layers differ by more than that among themselves. Within one study, the difference between two contacts was 1.00 eV off, which is worse than the 0.42 eV of predicting none. AlGaN₂, BN, most compounds and interface energies are unchecked. That comparison came before the search was made to favour stoichiometric faces, and a rerun of most of its cases was still worse than predicting none. The calculated gaps of GaN and AlN are 3.15 and 5.61 eV, against a measured 3.43 (Liu et al., MRS Proceedings) and 6.02 (Physical Review B 82, 075208, 2010). So these values are this method's, and aren't known to be a real contact's.", "properties": {}}, "notes": ["with one cell, the barrier is that of the arrangement found, and another search could give a different one", "on this polar face the barrier is rough, as the potential's slope in the semiconductor's middle is followed in a straight line to the face", "every interface is clean and at 0 K; the search lets the outer 3 to 4 Å of each crystal mix, which for a reactive metal can take up most or all of the contact, as that may be only 11 Å thick", "the search is short and can miss the lowest arrangement, and the barriers have no image lowering or band bending", "the k-mesh is shifted to leave out the zone's centre, so states at a band's very edge aren't sampled; a negative barrier means that the Fermi level lies in the band, and its size is rough", "VASP supplied the band edges' small steps from the k-mesh to the true extrema, and the spin–orbit shift", "in choosing the cells, any more or less N than a stoichiometric face has was priced at whichever end of the semiconductor's range of chemical potentials favours it least", "the search could add or remove outer atoms, so the element that meets the contact needn't be the one that usually ends this face"], "electron_barrier_eV": 3.36, "hole_barrier_eV": 2.25, "hse06_band_gap_eV": 5.61, "interface_energy_J_per_m2": 1.78, "interface_energy_with_no_reservoir_J_per_m2": 2.13, "values_are": "means over the cells", "cells_without_a_result": 0, "barrier_standard_error_eV": 0.27, "barrier_standard_error_is": "from the 0.27 eV by which such a contact's cells usually scatter", "chemical_potentials_against_the_elements_eV": {"Al": -1.63, "N": -1.63, "Ir": -0.37, "Si": -0.74}, "cells": [{"contact_face": "(001)", "contact_strains_percent": [4.0, 1.9], "area_angstrom2": 66.8, "formula": "Al72Ir36N72Si22", "electron_barrier_eV": 3.36, "hole_barrier_eV": 2.25, "interface_energy_J_per_m2": 1.78, "rough_electron_barrier_at_the_opposite_face_eV": 1.5, "k_mesh": [6, 2, 1], "largest_force_eV_per_angstrom": 0.097, "relaxation_settled": true, "thickest_mixed_layer_angstrom": 0.0, "contact_atoms": 58, "contact_atoms_over_3.6_angstrom_from_the_semiconductors": 37, "structure_from_the_learned_potential": {"lattice_angstrom": [[0.0, 5.38, 0.0], [-12.424, 0.0, 0.0], [5.343, 1.912, 35.202]], "species": ["Ir", "Ir", "Ir", "Ir", "Ir", "Ir", "Si", "Ir", "Si", "Si", "Ir", "Ir", "Si", "Si", "Si", "Si", "N", "N", "N", "N", "N", "N", "N", "N", "Al", "Al", "Al", "Al", "Al", "Al", "Al", "Al", "N", "N", "N", "N", "N", "N", "N", "N", "Al", "Al", "Al", "Al", "Al", "Al", "Al", "Al", "N", "N", "N", "N", "N", "N", "N", "N", "Al", "Al", "Al", "Al", "Al", "Al", "Al", "Al", "N", "N", "N", "N", "N", "N", "N", "N", "Al", "Al", "Al", "Al", "Al", "Al", "Al", "Al", "N", "N", "N", "N", "N", "N", "N", "N", "Al", "Al", "Al", "Al", "Al", "Al", "Al", "Al", "N", "N", "N", "N", "N", "N", "N", "N", "Al", "Al", "Al", "Al", "Al", "Al", "Al", "Al", "N", "N", "N", "N", "N", "N", "N", "N", "Al", "Al", "Al", "Al", "Al", "Al", "Al", "Al", "N", "N", "N", "N", "N", "N", "N", "N", "Al", "Al", "Al", "Al", "Al", "Al", "Al", "Al", "N", "N", "N", "N", "N", "N", "N", "N", "Al", "Al", "Al", "Al", "Al", "Al", "Al", "Al", "Ir", "Ir", "Ir", "Ir", "Si", "Si", "Si", "Ir", "Ir", "Ir", "Ir", "Ir", "Si", "Si", "Si", "Ir", "Ir", "Ir", "Ir", "Ir", "Ir", "Si", "Si", "Si", "Ir", "Ir", "Ir", "Ir", "Ir", "Ir", "Si", "Si", "Si", "Ir", "Ir", "Ir", "Ir", "Ir", "Ir", "Si", "Si", "Si"], "cartesian_positions_angstrom": [[-3.219, 1.828, -14.48], [-11.563, 1.953, -14.391], [-11.498, 4.712, -13.537], [-8.867, 1.9, -13.564], [-7.618, 4.676, -13.507], [-6.09, 1.895, -13.473], [-1.14, 1.31, -13.441], [-4.288, 4.108, -13.393], [-10.673, 2.847, -12.349], [-9.527, 5.348, -12.354], [-2.876, 0.398, -12.144], [-2.091, 3.05, -12.151], [-5.858, 5.339, -12.155], [-7.558, 2.901, -12.015], [-4.375, 2.317, -11.922], [-0.598, 4.866, -11.888], [-10.866, 2.676, -10.525], [-9.362, 5.378, -10.47], [-6.155, 5.374, -10.348], [-0.066, 5.325, -10.248], [-7.726, 2.73, -10.281], [-4.66, 2.655, -10.19], [-1.551, 2.719, -10.1], [-3.09, 0.011, -10.039], [-9.332, 1.789, -9.788], [-0.017, 1.782, -9.744], [-10.893, 4.466, -9.75], [-7.767, 4.544, -9.727], [-4.623, 4.467, -9.62], [-6.19, 1.772, -9.63], [-3.066, 1.785, -9.554], [-1.601, 4.462, -9.495], [-9.323, 1.792, -7.901], [-10.856, 4.469, -7.87], [-12.389, 1.784, -7.838], [-7.775, 4.503, -7.855], [-6.229, 1.783, -7.78], [-4.683, 4.472, -7.748], [-3.11, 1.802, -7.685], [-1.541, 4.484, -7.657], [-10.864, 2.686, -7.202], [-9.325, 0.007, -7.212], [-7.783, 2.697, -7.206], [-12.399, 0.004, -7.165], [-6.225, 5.374, -7.151], [-1.531, 2.674, -7.132], [-4.668, 2.687, -7.125], [-3.118, -0.001, -7.116], [-9.32, 0.006, -5.323], [-10.86, 2.693, -5.314], [-6.227, 5.378, -5.278], [-7.778, 2.695, -5.317], [-3.114, 5.372, -5.245], [-4.673, 2.688, -5.255], [0.023, 0.004, -5.283], [-1.536, 2.677, -5.257], [-10.864, 4.482, -4.673], [0.013, 1.792, -4.664], [-7.774, 4.483, -4.674], [-9.319, 1.794, -4.678], [-4.667, 4.482, -4.656], [-6.224, 1.794, -4.668], [-1.545, 4.481, -4.672], [-3.105, 1.791, -4.662], [-10.871, 4.483, -2.781], [0.0, 1.793, -2.781], [-7.765, 4.483, -2.781], [-9.318, 1.793, -2.781], [-4.659, 4.483, -2.781], [-6.212, 1.793, -2.781], [-1.553, 4.483, -2.781], [-3.106, 1.793, -2.781], [-9.318, 0.0, -2.193], [-10.871, 2.69, -2.193], [-6.212, 5.38, -2.193], [-7.765, 2.69, -2.193], [-3.106, 5.38, -2.193], [-4.659, 2.69, -2.193], [0.0, 0.0, -2.193], [-1.553, 2.69, -2.193], [-9.318, 0.0, -0.294], [-10.871, 2.69, -0.294], [-6.212, 5.38, -0.294], [-7.765, 2.69, -0.294], [-3.106, 5.38, -0.294], [-4.659, 2.69, -0.294], [0.0, 0.0, -0.294], [-1.553, 2.69, -0.294], [-10.871, 4.483, 0.294], [0.0, 1.793, 0.294], [-7.765, 4.483, 0.294], [-9.318, 1.793, 0.294], [-4.659, 4.483, 0.294], [-6.212, 1.793, 0.294], [-1.553, 4.483, 0.294], [-3.106, 1.793, 0.294], [-10.871, 4.483, 2.193], [0.0, 1.793, 2.193], [-7.765, 4.483, 2.193], [-9.318, 1.793, 2.193], [-4.659, 4.483, 2.193], [-6.212, 1.793, 2.193], [-1.553, 4.483, 2.193], [-3.106, 1.793, 2.193], [-9.318, 0.0, 2.781], [-10.871, 2.69, 2.781], [-6.212, 5.38, 2.781], [-7.765, 2.69, 2.781], [-3.106, 5.38, 2.781], [-4.659, 2.69, 2.781], [0.0, 0.0, 2.781], [-1.553, 2.69, 2.781], [-9.324, -0.001, 4.682], [-10.876, 2.689, 4.696], [-6.212, 5.381, 4.675], [-7.772, 2.694, 4.68], [-3.1, 5.379, 4.682], [-4.652, 2.694, 4.68], [-0.0, -0.003, 4.69], [-1.548, 2.688, 4.696], [-10.873, 4.484, 5.28], [0.0, 1.782, 5.286], [-7.768, 4.492, 5.259], [-9.322, 1.788, 5.266], [-4.656, 4.491, 5.259], [-6.212, 1.799, 5.235], [-1.551, 4.483, 5.28], [-3.102, 1.788, 5.266], [-6.211, 1.815, 7.122], [-7.763, 4.504, 7.164], [-4.661, 4.504, 7.164], [-3.109, 1.783, 7.176], [-9.314, 1.784, 7.175], [-10.869, 4.479, 7.2], [-1.554, 4.48, 7.199], [0.0, 1.766, 7.213], [-4.667, 2.704, 7.697], [-7.756, 2.704, 7.696], [-6.212, 0.044, 7.723], [-1.561, 2.682, 7.75], [-10.862, 2.681, 7.751], [-9.313, 5.375, 7.78], [-3.11, 5.374, 7.78], [0.0, 5.346, 7.814], [-4.681, 2.724, 9.596], [-7.745, 2.726, 9.594], [-6.213, 0.123, 9.629], [-1.574, 2.65, 9.654], [-10.848, 2.651, 9.655], [-9.287, 5.368, 9.722], [-3.136, 5.366, 9.722], [-0.001, 5.308, 9.777], [0.0, 1.771, 10.195], [-3.148, 1.808, 10.227], [-9.275, 1.81, 10.23], [-7.667, 4.482, 10.262], [-4.758, 4.482, 10.264], [-6.214, 1.902, 10.317], [-10.81, 4.402, 10.408], [-1.614, 4.4, 10.41], [-8.248, 2.545, 12.488], [-4.142, 2.551, 12.49], [-6.195, 4.168, 12.512], [-12.411, 2.572, 12.59], [-12.414, 0.181, 12.678], [-4.071, 0.193, 12.675], [-8.318, 0.19, 12.672], [-10.381, 4.157, 12.923], [-2.018, 4.152, 12.927], [-6.193, 1.134, 13.883], [-10.348, 1.255, 13.953], [-2.045, 1.247, 13.96], [-8.29, 2.396, 14.817], [-4.109, 2.393, 14.822], [-12.406, 2.4, 14.933], [-4.079, 4.811, 14.918], [-8.314, 4.799, 14.908], [-12.412, 4.845, 14.966], [-6.192, 3.114, 15.985], [-10.346, 3.135, 16.102], [-2.053, 3.102, 16.081], [-6.206, 0.154, 16.087], [-10.324, 0.169, 16.163], [-2.063, 0.159, 16.193], [-4.158, 1.369, 16.966], [-8.258, 1.368, 16.95], [-12.382, 1.366, 17.043], [-4.092, 4.085, 17.69], [-8.24, 4.061, 17.704], [-12.469, 4.092, 17.72], [-6.182, 2.802, 18.397], [-10.306, 2.797, 18.511], [-2.071, 2.864, 18.569], [-6.198, 0.345, 18.579], [-10.286, 0.356, 18.636], [-2.078, 0.443, 18.668], [-4.167, 2.137, 19.648], [-8.122, 2.058, 19.669], [-12.421, 2.153, 19.674], [-4.178, 5.18, 19.82], [-8.258, 5.084, 19.949], [-12.425, 5.152, 19.807]]}, "structure_relaxed_in_r2scan": {"lattice_angstrom": [[0.0, 5.38, 0.0], [-12.424, 0.0, 0.0], [5.223, 1.75, 35.235]], "species": ["Ir", "Ir", "Ir", "Ir", "Ir", "Ir", "Si", "Ir", "Si", "Si", "Ir", "Ir", "Si", "Si", "Si", "Si", "N", "N", "N", "N", "N", "N", "N", "N", "Al", "Al", "Al", "Al", "Al", "Al", "Al", "Al", "N", "N", "N", "N", "N", "N", "N", "N", "Al", "Al", "Al", "Al", "Al", "Al", "Al", "Al", "N", "N", "N", "N", "N", "N", "N", "N", "Al", "Al", "Al", "Al", "Al", "Al", "Al", "Al", "N", "N", "N", "N", "N", "N", "N", "N", "Al", "Al", "Al", "Al", "Al", "Al", "Al", "Al", "N", "N", "N", "N", "N", "N", "N", "N", "Al", "Al", "Al", "Al", "Al", "Al", "Al", "Al", "N", "N", "N", "N", "N", "N", "N", "N", "Al", "Al", "Al", "Al", "Al", "Al", "Al", "Al", "N", "N", "N", "N", "N", "N", "N", "N", "Al", "Al", "Al", "Al", "Al", "Al", "Al", "Al", "N", "N", "N", "N", "N", "N", "N", "N", "Al", "Al", "Al", "Al", "Al", "Al", "Al", "Al", "N", "N", "N", "N", "N", "N", "N", "N", "Al", "Al", "Al", "Al", "Al", "Al", "Al", "Al", "Ir", "Ir", "Ir", "Ir", "Si", "Si", "Si", "Ir", "Ir", "Ir", "Ir", "Ir", "Si", "Si", "Si", "Ir", "Ir", "Ir", "Ir", "Ir", "Ir", "Si", "Si", "Si", "Ir", "Ir", "Ir", "Ir", "Ir", "Ir", "Si", "Si", "Si", "Ir", "Ir", "Ir", "Ir", "Ir", "Ir", "Si", "Si", "Si"], "cartesian_positions_angstrom": [[-3.093, 1.92, -14.501], [-11.512, 2.026, -14.397], [-11.496, 4.792, -13.434], [-8.88, 1.939, -13.494], [-7.729, 4.737, -13.42], [-6.057, 1.808, -13.442], [-1.08, 1.353, -13.427], [-4.259, 4.082, -13.349], [-10.686, 2.881, -12.328], [-9.555, 5.414, -12.274], [-2.864, 0.43, -12.146], [-2.018, 3.058, -12.107], [-5.863, 5.277, -12.149], [-7.486, 2.906, -12.035], [-4.344, 2.32, -11.917], [-0.627, 4.926, -11.858], [-10.879, 2.694, -10.49], [-9.368, 5.386, -10.411], [-6.15, 5.364, -10.32], [-0.081, 5.337, -10.202], [-7.71, 2.727, -10.273], [-4.64, 2.645, -10.167], [-1.558, 2.72, -10.032], [-3.097, 0.007, -10.001], [-9.325, 1.81, -9.805], [-0.02, 1.793, -9.729], [-10.907, 4.477, -9.739], [-7.76, 4.539, -9.742], [-4.622, 4.459, -9.629], [-6.181, 1.766, -9.649], [-3.068, 1.774, -9.544], [-1.608, 4.464, -9.48], [-9.322, 1.8, -7.886], [-10.861, 4.471, -7.841], [-12.387, 1.785, -7.801], [-7.776, 4.504, -7.842], [-6.226, 1.78, -7.771], [-4.684, 4.466, -7.729], [-3.11, 1.8, -7.656], [-1.543, 4.487, -7.626], [-10.86, 2.688, -7.2], [-9.323, 0.012, -7.221], [-7.779, 2.699, -7.218], [-12.4, 0.005, -7.16], [-6.225, 5.372, -7.161], [-1.53, 2.673, -7.136], [-4.67, 2.684, -7.13], [-3.124, -0.004, -7.122], [-9.319, 0.009, -5.316], [-10.859, 2.695, -5.301], [-6.228, 5.379, -5.274], [-7.777, 2.696, -5.312], [-3.117, 5.37, -5.237], [-4.675, 2.686, -5.248], [0.023, 0.004, -5.269], [-1.536, 2.676, -5.247], [-10.862, 4.484, -4.678], [0.013, 1.792, -4.668], [-7.774, 4.484, -4.682], [-9.317, 1.796, -4.684], [-4.669, 4.481, -4.664], [-6.225, 1.794, -4.675], [-1.546, 4.48, -4.68], [-3.106, 1.79, -4.67], [-10.871, 4.483, -2.781], [0.0, 1.793, -2.781], [-7.765, 4.483, -2.781], [-9.318, 1.793, -2.781], [-4.659, 4.483, -2.781], [-6.212, 1.793, -2.781], [-1.553, 4.483, -2.781], [-3.106, 1.793, -2.781], [-9.318, 0.0, -2.193], [-10.871, 2.69, -2.193], [-6.212, 5.38, -2.193], [-7.765, 2.69, -2.193], [-3.106, 5.38, -2.193], [-4.659, 2.69, -2.193], [0.0, 0.0, -2.193], [-1.553, 2.69, -2.193], [-9.318, 0.0, -0.294], [-10.871, 2.69, -0.294], [-6.212, 5.38, -0.294], [-7.765, 2.69, -0.294], [-3.106, 5.38, -0.294], [-4.659, 2.69, -0.294], [0.0, 0.0, -0.294], [-1.553, 2.69, -0.294], [-10.871, 4.483, 0.294], [0.0, 1.793, 0.294], [-7.765, 4.483, 0.294], [-9.318, 1.793, 0.294], [-4.659, 4.483, 0.294], [-6.212, 1.793, 0.294], [-1.553, 4.483, 0.294], [-3.106, 1.793, 0.294], [-10.871, 4.483, 2.193], [0.0, 1.793, 2.193], [-7.765, 4.483, 2.193], [-9.318, 1.793, 2.193], [-4.659, 4.483, 2.193], [-6.212, 1.793, 2.193], [-1.553, 4.483, 2.193], [-3.106, 1.793, 2.193], [-9.318, 0.0, 2.781], [-10.871, 2.69, 2.781], [-6.212, 5.38, 2.781], [-7.765, 2.69, 2.781], [-3.106, 5.38, 2.781], [-4.659, 2.69, 2.781], [0.0, 0.0, 2.781], [-1.553, 2.69, 2.781], [-9.323, 0.006, 4.672], [-10.875, 2.697, 4.684], [-6.211, 5.389, 4.667], [-7.772, 2.702, 4.668], [-3.099, 5.385, 4.672], [-4.651, 2.702, 4.669], [0.0, 0.002, 4.68], [-1.547, 2.696, 4.684], [-10.872, 4.492, 5.291], [0.001, 1.789, 5.292], [-7.768, 4.499, 5.268], [-9.321, 1.796, 5.272], [-4.654, 4.499, 5.268], [-6.211, 1.81, 5.245], [-1.55, 4.491, 5.291], [-3.101, 1.796, 5.273], [-6.211, 1.833, 7.118], [-7.763, 4.516, 7.158], [-4.658, 4.515, 7.158], [-3.109, 1.796, 7.165], [-9.312, 1.797, 7.164], [-10.868, 4.491, 7.196], [-1.553, 4.491, 7.196], [0.001, 1.779, 7.197], [-4.663, 2.716, 7.72], [-7.759, 2.717, 7.72], [-6.211, 0.06, 7.735], [-1.559, 2.689, 7.767], [-10.862, 2.69, 7.768], [-9.31, 5.392, 7.802], [-3.111, 5.39, 7.802], [0.001, 5.363, 7.835], [-4.67, 2.743, 9.6], [-7.752, 2.745, 9.6], [-6.211, 0.144, 9.611], [-1.57, 2.658, 9.649], [-10.849, 2.66, 9.651], [-9.283, 5.39, 9.721], [-3.137, 5.386, 9.722], [0.001, 5.323, 9.773], [0.002, 1.784, 10.234], [-3.142, 1.823, 10.26], [-9.276, 1.825, 10.265], [-7.66, 4.506, 10.271], [-4.761, 4.505, 10.271], [-6.212, 1.92, 10.313], [-10.806, 4.417, 10.398], [-1.614, 4.414, 10.4], [-8.244, 2.49, 12.534], [-4.165, 2.488, 12.525], [-6.207, 4.156, 12.486], [-12.41, 2.56, 12.63], [-12.419, 0.182, 12.757], [-4.122, 0.15, 12.719], [-8.284, 0.152, 12.719], [-10.359, 4.121, 12.856], [-2.048, 4.105, 12.861], [-6.199, 1.062, 13.962], [-10.352, 1.162, 14.024], [-2.05, 1.15, 14.01], [-8.282, 2.307, 14.867], [-4.123, 2.311, 14.852], [-12.408, 2.297, 14.959], [-4.088, 4.712, 14.934], [-8.303, 4.702, 14.929], [-12.415, 4.722, 14.987], [-6.195, 3.005, 16.038], [-10.349, 3.015, 16.146], [-2.057, 2.998, 16.111], [-6.199, 0.026, 16.156], [-10.338, 0.034, 16.206], [-2.064, 0.045, 16.247], [-4.135, 1.276, 16.991], [-8.27, 1.255, 16.986], [-12.418, 1.259, 17.069], [-4.086, 3.993, 17.703], [-8.251, 3.969, 17.718], [-12.475, 3.975, 17.75], [-6.193, 2.68, 18.416], [-10.299, 2.662, 18.544], [-2.072, 2.722, 18.552], [-6.184, 0.247, 18.614], [-10.322, 0.254, 18.64], [-2.071, 0.331, 18.752], [-4.168, 2.064, 19.659], [-8.134, 1.968, 19.714], [-12.401, 2.05, 19.707], [-4.153, 5.08, 19.861], [-8.276, 4.996, 19.943], [-12.442, 5.021, 19.865]]}}], "notes_on_the_results": {"notes": ["the search could add or remove atoms at the chemical potentials given, as if from a reservoir, and the interface energy includes what that gained; had the two crystals been their only source, with pure elements left over, the same cells would give 2.13 J/m², or less if those elements reacted in turn"]}, "run_times": ["structure search with the learned potential PET-MAD (202 atoms): 1,145 s on 16 vCPUs (AMD EPYC).", "r²SCAN relaxation in our DFT code (202 atoms): 353 s on 16 vCPUs (AMD EPYC).", "r²SCAN single point in our DFT code (202 atoms): 566 s on 16 vCPUs (AMD EPYC)."]}